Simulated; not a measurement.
{"formula": "Y2O3", "space_group": "Pnma", "property": "lattice thermal conductivity", "of": {"temperature_K": 300}, "method": {"name": "the phonons' Boltzmann equation with three-phonon, four-phonon and isotope scattering, and wave-like tunnelling between branches, on forces from r²SCAN", "program": "The DFT code, phono3py 4.13 and FourPhonon 1.3, with our own scripts for the force constants", "known_error": "In our test of r²SCAN near 300 K on 44 crystals that are bonded in three dimensions, it lay typically 13% above single crystals' measured values and 50% above polycrystals', and one in ten was off by a factor of 2."}, "notes": ["The conductivity is a mean over directions, for the perfect lattice as it is at 0 K, whether or not that survives to this temperature.", "The force constants were fitted to the forces in 70 randomly displaced supercells, with Born charges found by perturbation theory with r²SCAN.", "The strongest bonds set the cubic forces' share, which says little of a loosely held atom.", "The carriers' medians are weighted by the heat that each mode carries, and that of the free path needn't be the product of the other two. These medians follow whichever modes still carry the heat, so more scattering can raise them.", "The carriers' speed along a direction is only its part that way, and the figures that name no direction are of the mean.", "Branches are counted from the lowest at each wavevector.", "The phonons' mesh has 315 wavevectors, and a listed mode's share of the heat is that of all its equivalent wavevectors together. The modes nearest Γ also stand for the longer waves that the mesh misses, so their shares, and those of the lowest frequencies, depend on the mesh. The four-phonon rates are sampled at random, so the lifetime and share of a mode that is scattered mostly that way can be far off.", "Tunnelling between branches is in the conductivity, and is left out of the shares of the heat and of the medians.", "The grains' walls are taken to scatter every phonon. The values by axis within one grain have the bulk crystal's tunnelling.", "An element's sites are numbered in the order in which the structure lists them.", "Wavevectors q are in the reciprocal axes of the conventional cell.", "The remaining notes are on the crystal's structure and ground state.", "The gap in r²SCAN is typically 20 to 30% too narrow, by our tests."], "caution": "The crystal's structure or ground state is in some doubt; see the notes after the results.", "values": {"conductivity_W_per_m_K": 3.5, "conductivity_by_axis_W_per_m_K": {"a": 3.5, "b": 5.3, "c": 1.8}, "isotopically_pure_conductivity_W_per_m_K": 3.5, "conductivity_in_100_nm_grains_W_per_m_K": 3.0, "conductivity_by_axis_within_one_100_nm_grain_W_per_m_K": {"a": 2.8, "b": 4.6, "c": 1.6}, "frequency_below_which_heat_is_carried_in_100_nm_grains_cm-1": {"50%": 120, "90%": 280}, "percent_of_heat_by_the_lowest_three_branches_in_100_nm_grains": 35, "lattice_thermal_diffusivity_mm2_per_s": 1.3, "isochoric_heat_capacity_MJ_per_m3_K": 2.64, "heat_carriers": {"median_free_path_nm": 5.8, "median_speed_km_per_s": 3.1, "median_lifetime_ps": 2.0, "percent_of_heat_capacity_that_carries_half_the_heat": 2.2}, "heat_carriers_along_the_best_direction": {"median_speed_km_per_s": 2.7, "median_lifetime_ps": 1.5, "percent_of_heat_capacity_that_carries_half_the_heat": 2.2}, "heat_carriers_along_the_worst_direction": {"median_speed_km_per_s": 1.9, "median_lifetime_ps": 2.7, "percent_of_heat_capacity_that_carries_half_the_heat": 0.6}, "frequency_below_which_heat_is_carried_cm-1": {"50%": 95, "90%": 263}, "percent_of_heat_by_frequency_cm-1": {"0 to 50": 20, "50 to 100": 32, "100 to 150": 15, "150 to 200": 14, "200 to 250": 9, "250 to 300": 3, "300 to 350": 2, "350 to 400": 1, "over 400": 5}, "percent_of_heat_by_branch": {"1": 14, "2": 18, "3": 13, "4": 3, "5": 5, "6": 2, "7 to 60": 45}, "modes_that_carry_the_most_heat": [{"branch": 3, "at": "q = (1/7, 0, 0)", "equivalent_wavevectors": 2, "frequency_cm-1": 54, "speed_km_per_s": 6.6, "lifetime_ps": 15, "percent_of_heat": 4.3}, {"branch": 2, "at": "q = (1/7, 1/15, 0)", "equivalent_wavevectors": 4, "frequency_cm-1": 43, "speed_km_per_s": 4.1, "lifetime_ps": 21, "percent_of_heat": 3.8}, {"branch": 3, "at": "q = (0, 1/15, 0)", "equivalent_wavevectors": 2, "frequency_cm-1": 52, "speed_km_per_s": 7.4, "lifetime_ps": 12, "percent_of_heat": 3.2}, {"branch": 2, "at": "q = (0, 1/15, 0)", "equivalent_wavevectors": 2, "frequency_cm-1": 24, "speed_km_per_s": 3.6, "lifetime_ps": 42, "percent_of_heat": 2.8}, {"branch": 1, "at": "q = (1/7, 0, 0)", "equivalent_wavevectors": 2, "frequency_cm-1": 27, "speed_km_per_s": 3.3, "lifetime_ps": 38, "percent_of_heat": 2.7}, {"branch": 1, "at": "q = (0, 0, 1/3)", "equivalent_wavevectors": 2, "frequency_cm-1": 27, "speed_km_per_s": 3.1, "lifetime_ps": 25, "percent_of_heat": 1.9}, {"branch": 2, "at": "q = (1/7, 1/15, 1/3)", "equivalent_wavevectors": 8, "frequency_cm-1": 54, "speed_km_per_s": 4.0, "lifetime_ps": 5.5, "percent_of_heat": 1.8}, {"branch": 3, "at": "q = (1/7, 1/15, 0)", "equivalent_wavevectors": 4, "frequency_cm-1": 69, "speed_km_per_s": 6.0, "lifetime_ps": 3.9, "percent_of_heat": 1.5}], "heat_capacity_weighted_anharmonic_linewidth_percent_of_frequency": 3.5, "cubic_forces_at_classical_thermal_displacements_percent_of_harmonic": 12, "four_phonon_percent_of_heat_carrying_phonons_scattering": 20, "tunnelling_percent_of_conductivity": 16}, "measured": ["Measured on Y2O3 (cubic, Ia-3): thermal conductivity 14 W/(m K) (polycrystal, 300 K).", "Measured on Y2O3 (bixbyite, Ia-3): thermal conductivity 13.6 W/(m K) (298 K).", "Measured on Y2O3 (Ia-3): thermal conductivity 13.6 W/(m K) (295 K).", "Measured on Y2O3 (cubic, Ia-3): thermal conductivity 13.5 W/(m K) (single crystal, 300 K).", "Measured on Y2O3 (Ia-3): thermal conductivity 14 W/(m K) (293 K).", "Measured on Y2O3 (Ia-3): thermal conductivity 12.8 W/(m K) (295 K)."], "structure": {"cell": {"a": 5.975, "b": 3.315, "c": 12.926}, "sites": [["Y", "4c", 0.1822, 0.25, 0.198], ["Y", "4c", 0.2594, 0.25, 0.9492], ["O", "4c", 0.0255, 0.25, 0.3916], ["O", "4c", 0.1287, 0.25, 0.7806], ["O", "4c", 0.3614, 0.25, 0.5631]], "relaxed_in": "r²SCAN", "starting_structure": "a calculated one from the Materials Cloud three-dimensional crystals database, as copied in the data set Massive Atomic Diversity"}, "ground_state": {"method": "r²SCAN", "program": "dft", "energy_above_hull_meV_per_atom": 101, "magnetic_order": "none"}, "notes_on_the_results": {"notes": ["The conductivity would be 29% higher without four-phonon scattering, and 1% lower in the relaxation-time approximation.", "Our own correction for the longest sound waves, which phono3py's mesh samples poorly, gives 10% of the conductivity.", "Tunnelling isn't calculated again for the mean values without four-phonon scattering, with one isotope of each element and in grains, but is held at 0.58 W/(m K).", "By the fitted force constants, the lowest optical mode at Γ is 72 cm⁻¹, moving the atoms mostly along b, with 89% of its kinetic energy on Y (78% on Y1 and 11% on Y2) and 11% on O; and the lowest mode of the waves that double the cell, at q = (0, 0, 1/2), is 40 cm⁻¹, moving the atoms mostly along b, with 80% of its kinetic energy on Y (44% on Y1 and 36% on Y2) and 20% on O.", "A separate calculation of its harmonic spectrum, by frozen waves, found no imaginary mode at its own wavevectors.", "The remaining notes are on the crystal's structure and ground state.", "The crystal lies 101 meV per atom above another structure of this formula, a measured one (COD 1513300) in space group Ia-3."]}, "run_times": {"this_property": ["Drawing of randomly displaced supercells: 2 s on 4 vCPUs (AMD EPYC).", "r²SCAN single point, 58 runs: from 8 s (100 atoms, 2 k-points) to 24 s (80 atoms, 4 k-points) on 16 vCPUs, summing to 12 min.", "r²SCAN single point, 16 runs: from 15 s to 24 s (both of those: 60 atoms, 4 k-points) on 4 vCPUs (AMD EPYC), summing to 5.5 min.", "r²SCAN DFPT permittivity and Born charges with their ground state (20 atoms, 36 k-points, further k-points of its own for the field's response): 17 s on 16 vCPUs (AMD EPYC).", "phono3py and FourPhonon, phonon Boltzmann transport with three-phonon scattering and randomly sampled four-phonon processes, after a fit of force constants to given forces (20 atoms, 315 three-phonon q-points): 3.2 min on 16 vCPUs (Intel Xeon).", "Together these used 4.5 vCPU-hours."]}}